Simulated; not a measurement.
{"formula": "BaGa4O7", "space_group": "Pmn2_1", "property": "point defect", "of": {"defect": "Si on Ga's site", "site": ["Ga", "4b", 0.1172, 0.6782, 0.4955]}, "method": {"name": "DD-RSH-CAM supercell at one k-point, with the atoms held where r²SCAN left them after a search in PBEsol, and corrected for its size", "program": "VASP 6.6.1, with our DFT code for the band gap and the permittivities, and pydefect 0.10.1 for the correction", "known_error": "Seventeen donors' levels were 0.19 eV from measured ones on average, but the six deeper than 0.1 eV were 0.4 off and the worst 1.7."}, "notes": ["Charges from +1 to −1 were calculated, in a supercell of 96 atoms whose images lie 10.5 Å apart. There, at one mean-value k-point, away from Γ, VASP relaxed twelve defect structures with PBEsol, and then, with r²SCAN, the best at each charge that the defect held. A relaxation stops, often at its first step in the second functional, once it is predicted to gain under 4 meV more in the first or 8 meV in the second, and that gain is counted. One that runs out of steps may have up to 50 meV left. The size correction (after Kumagai and Oba) uses a static permittivity of 10.8 to 15.2 by axis. Of two sites it is on the one that is lowest at a charge of +1, by 0.38 eV in PBEsol. Its other charges were started only there, and on another site its levels may differ.", "Only the nearest neighbours are listed, so longer bonds may be left out.", "The remaining notes are on the crystal's structure and ground state.", "The gap in r²SCAN is typically 20 to 30% too narrow, by our tests."], "caution": "Some of these results are doubtful; see the notes after them.", "values": {"host_band_gap_eV": 6.49, "stable_charges": [1, -1], "further_charges_may_be_stable": true, "transition_levels": [{"charges": "+1/-1", "above_valence_band_eV": 6.46, "below_conduction_band_eV": 0.03}]}, "structure": {"cell": {"a": 13.109, "b": 5.237, "c": 4.985}, "sites": [["Ba", "2a", 0, 0.1772, 0], ["Ga", "4b", 0.1172, 0.6782, 0.4955], ["Ga", "4b", 0.249, 0.1871, 0.4841], ["O", "2a", 0, 0.8244, 0.3799], ["O", "4b", 0.1265, 0.7232, 0.8597], ["O", "4b", 0.1282, 0.3399, 0.4109], ["O", "4b", 0.2319, 0.8505, 0.3551]], "relaxed_in": "r²SCAN", "starting_structure": "a calculated one from the Alexandria database"}, "ground_state": {"method": "r²SCAN", "program": "our DFT code", "energy_above_hull_meV_per_atom": 37, "magnetic_order": "none"}, "notes_on_the_results": {"notes": ["VASP then ran DD-RSH-CAM on three of the defect's structures and on the perfect cell, with the atoms held. Those are the states that were stable in r²SCAN or might become so, and the hybrid hasn't tested any other charge. The valence-band top is the perfect cell's highest level, moved by r²SCAN's step from its k-point to the true top, and the gap of 6.5 eV is DD-RSH-CAM's by our DFT code. DD-RSH-CAM's share of exact exchange falls from 100% at short range to 30% at long range, which is the inverse of the crystal's electronic permittivity, and is half way between at 0.4 Å.", "As the Fermi level rises through the gap, the defect's charge goes from +1 to −1. (+1/−1) lies 6.46 eV above the valence-band top and 0.03 eV below the conduction-band bottom. It takes more than one electron at once, but there the charge 0 lies 0.00 eV higher by a hydrogen-like estimate, so near that a negative U isn't shown.", "Counting from the valence-band top, the study from r²SCAN's energies, in HSE06's gap of 4.6 eV, has (+1/0) shallow, about 0.031 eV from the conduction-band bottom by a hydrogen-like model.", "At a charge of +1, it has 4 O at 1.62 to 1.67 Å, where Ga had 4 O at 1.81 to 1.89 Å. At a charge of −1, it has 4 O at 1.61 to 1.67 Å, where Ga had 4 O at 1.81 to 1.89 Å, and lies 0.4 Å off the site, and one Ga atom has moved 1.3 Å off its site.", "In DD-RSH-CAM some of the charge is in a band at a charge of 0, so that state is left out.", "At a charge of −1 the extra electrons spread widely from each of the search's usual starting structures that settled in PBEsol, whose conduction band lies too low. So four distorted starting structures were relaxed again at a k-point where that band lies 0.77 eV higher. The lowest structure that kept those electrons localised was relaxed in r²SCAN at the usual k-point, and kept them there too.", "A charge of 0 came out stable in r²SCAN, and here its energy is only an estimate, so the level that skips it may be false.", "The level (+1/−1) lies so near the conduction-band bottom that the charge −1 may not be stable. In our tests on nine oxides of Zn, Cd or main-group metals, DD-RSH-CAM's gap was always wider than the measured one, by 0.7 eV on average. So this gap may be too wide, and levels may lie nearer one edge or both than is given.", "The remaining notes are on the crystal's structure and ground state.", "The crystal lies 37 meV per atom above another structure of this formula, one built by analogy with a form of BaFe₄O₇, in space group P6_3/m."]}, "run_times": {"this_property": ["Our DFT code, r²SCAN DFPT permittivity and Born charges with their ground state (24 atoms, 32 k-points, further k-points of its own for the field's response): 42 s on 16 vCPUs (AMD EPYC).", "Our DFT code, RPA@r²SCAN dielectric matrix at one q-point with its ground state (24 atoms, 4 k-points, 1,428 empty bands, 150 eV screening cutoff): 1.9 min on 16 vCPUs (AMD EPYC).", "Our DFT code, DD-RSH-CAM single point (24 atoms, 18 k-points): 2.1 min on 16 vCPUs (Intel Xeon).", "Our DFT code, r²SCAN single point (24 atoms, 32 k-points): 17 s on 4 vCPUs (AMD EPYC).", "Our DFT code, HSE06 single point (24 atoms, 18 k-points): 84 s on 16 vCPUs (AMD EPYC).", "Our DFT code, r²SCAN single point with band energies (24 atoms, 64 k-points, bands at 4 k-points): 24 s on 4 vCPUs (AMD EPYC).", "Our DFT code, r²SCAN DFPT Γ-point phonons, permittivity and Born charges with their ground state (24 atoms, 32 k-points, further k-points of its own for the field's response): 2.0 min on 16 vCPUs (AMD EPYC).", "pydefect, finite-size charge corrections, 15 runs: 2 to 3 s each on 4 vCPUs (AMD EPYC), summing to 38 s.", "Its runs, timed or not, include those on the perfect crystal, and the semilocal search for the defect's structures."]}}